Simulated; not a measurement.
{"defect": "a dangling bond on Ga, backed by three N", "passivant": "SH", "place": "0.6 Å into the GaN from interface 1, the Ga face, (0001), of GaN under SiO₂", "stack": "SiO₂ on the polar faces of GaN", "series": ["one dangling bond's passivants (at H156, a dangling bond on Ga, backed by three N) in a stack of SiO₂ on the polar faces of GaN, by the passivant", "SH on the dangling bonds in a stack of SiO₂ on the polar faces of GaN"], "model": "The clean cell has 266 atoms and is 11.5 × 11.5 Å in the plane. It repeats 12 Å of GaN and 13 Å of amorphous SiO₂, with no vacuum. In the plane the GaN has r²SCAN's lattice constant (a = 3.184 Å). The film is one small, fully bonded network of about 2.3 g/cm³, which stands in for the glass. Interface 1 has 12 Ga–O bonds to the film. Interface 2 has seven N–Si and four N–Ga bonds to the film, with four Ga atoms in the film beside it. Both faces' bonding was chosen by counting electrons, to fill every bond and to offset the crystal's polarisation. The cell has one threefold Ga atom and three threefold O atoms. The cell is one of 48 networks that were annealed by switching bonds under a model of springs, with six H atoms on chosen sorts of site. The learned potential PET-MAD relaxed the lowest, and r²SCAN chose among eight for a low energy, a clean gap, a small field in the channel and a usual density. The cell was aged until 47 anneals and pushes with PET-MAD proposed nothing that r²SCAN put 0.01 eV lower. r²SCAN then relaxed its atoms and its period. A real interface has many local structures, and this is only one.", "method": "Plane-wave PAW DFT in our DFT code, with waves that fade out about a cutoff of 510 eV and end at 561, the one k-point (¼, ¼, ¼) and 0.01 eV of Gaussian smearing. The meta-GGA r²SCAN and the screened hybrid HSE06 each relaxed all the atoms, at a fixed lattice. The learned potential PET-MAD, which knows no charge, relaxed 12 starts of the bare defect and 56 with the passivant, and proposed their forms. Rough neutral single points, and then the relaxed states' orbitals, suggested which charges could be stable with the Fermi level between about -1.0 and 4.8 eV on HSE06's scale below. No charge past ±4 was tried, nor past ±2 in a cell that differs from the clean one only by an O atom or an added H. r²SCAN relaxed the likeliest forms, and any that were built by rule, with the charge +1, 0 or −1 when bare and +2, +1, 0 or −1 with the passivant. In each charge that the passivated one held, it also relaxed any new form among the lowest two that another learned potential found from those forms and 32 or more distortions. For the passivated defect that search had two rounds, whose starts and forms are counted together, repeats included. The second had more and other distortions, and handed up to twice as many forms to r²SCAN. HSE06 relaxed the lowest of them, and further starts. Each charge's lowest state was then solved again with a free spin and a search for lower electronic states. A charge counts only if it stays at the defect, and its periodic images are removed by this study's own solution of Komsa and Pasquarello's model for layered dielectrics. The single points are only of the charges that HSE06 holds. So small a cell can't show a shallow level. A layer's band edges are calculated apart, in the same functional on a k-mesh, and lined up by the potential at its inner atoms. They are the bulk material's, and lack a thin layer's confinement, though a monolayer's are those of the lone sheet. A crystal's have r²SCAN's shift from spin–orbit coupling, which nothing else has, and a glass's lie in the tails of its bands. No energy has vibrations or temperature.", "known_errors": "Against 10 measured activation energies of H₂'s reaction with dangling bonds and of the H's loss, with zero-point terms, HSE06 was 0.35 eV off on average (16% of their size). That missed our marks, but beat predicting no change between like cases. The others' mean misses were: HISS 0.36 eV (17%), r²SCAN 0.39 eV (18%). At the Si and Ge of a channel, its barriers counted from H₂ in the gas were on average 0.33 eV too low (21%), and its energies to free an H atom 0.48 eV too high (18%). Some of the measured barriers count from H₂ dissolved in the oxide, which could move that first error by 0.1 eV (6%) either way. Those are all in Si, SiGe, SiC or SiO₂, and no other material's, passivant's or step's energy was checked. r²SCAN's anharmonic X–H stretches were on average 2.6% from 12 measured ones, some of them on free surfaces. That failed our check, as it did no better between like cases than predicting no change. Against 10 measured levels of dangling bonds at Si and SiC under SiO₂, HSE06 was 0.58 eV off on average (28% of the gap). That failed our check, as it did no better between like cases than predicting no change. On Si its +1/0 levels were on average 0.31 eV too low (28%), and its 0/−1 levels 0.13 eV too high (12%). On SiC those of a C adatom over a second-layer C, which may not be the measured centre, were 2.01 eV too high (62%). On the hollow site, which was tried afterwards, its +1/0 level was 0.43 eV too low (13%), and its 0/−1 level 0.92 eV too high (28%). Against 46 measured levels of main-group defects in bulk crystals, placed in the middle of such stacks' channels, HSE06 gave a value for 43, and was 0.13 eV off on average (7% of the gap). That missed our marks, but beat predicting no change between like cases. Against 24 measured levels of transition metals placed likewise, HSE06 was 0.18 eV off on average (13% of the gap). That passed our check. Against 9 measured levels in insulators, which are less surely assigned, HSE06 gave a value for 7, and was 0.54 eV off on average (8% of the insulator's calculated gap), mostly too low. That missed our marks, but beat predicting no change between like cases. Against 36 measured valence offsets at insulators, HSE06 was 0.73 eV off on average (36% of their size), mostly too low. That missed our marks, but beat predicting no change between like cases. HSE06's isotropic hyperfine couplings were a median of 22% from 9 measured ones. That missed our marks, but beat predicting no change between like cases. This stack's HSE06 barrier for holes from GaN into amorphous SiO₂, at its (0001) face, is 1.16 eV (53%) under the median of 4 laboratories' measurements, which span 1.4 eV. This stack's HSE06 barrier for holes from GaN into amorphous SiO₂, at its (000-1) face, is 1.60 eV (60%) under the median of 2 laboratories' measurements, which span 1.1 eV. This stack's HSE06 barrier for electrons from GaN into amorphous SiO₂, at its (0001) face, is 0.31 eV (11%) over one laboratory's measurement. This stack's HSE06 barrier for electrons from GaN into amorphous SiO₂, at its (000-1) face, is 1.10 eV (52%) over one laboratory's measurement. A 4×4 k-mesh moved r²SCAN's formation energies of seven defects by up to 0.03 eV (about 1%) in a stack on Si that is 12 Å wide, and a Si vacancy's by 0.18 eV (about 5%) in one of 11 Å. The search for forms had one round unless the method says two, and it can miss a lower one, above all in a glass. After one round, a harder search put some charge over 0.1 eV lower in r²SCAN in 18 of 70 random defects, by 0.55 eV on average (19% of those formation energies) and up to 1.3. After two, a third round did so in 8 of 50 others, by 0.47 eV on average (23% of those formation energies) and up to 1.0. A state with fewer than two unpaired electrons had our DFT code's light search for lower electronic states, and its standard one lowered none of 180 such states. In 139 defects, VASP's r²SCAN levels on the same structures differed by 0.02 eV on average (0.8% of the first layer's HSE06 gap). In 73 cases drawn at random, a wider search from another seed found a passivated form over 0.1 eV lower in r²SCAN for 21, by up to 3.44 eV (74% of its binding energy). In 69 cases, VASP's r²SCAN binding energy on the same structures differed by 0.03 eV on average (0.5%).", "notes": ["The stack was built round an H atom at this site, so a larger passivant may have less room than one that was there as the insulator grew.", "In each charge the search preferred forms in which the passivant stays as a cap on that atom. One with other bonds can be lower.", "In HSE06 the passivant isn't only a cap, as it also bonds to other atoms: in charge +2, N122; in charge +1 and 0, Ga136. Such a charge's energies aren't those of one bond.", "Bare: At a level outside the gap of GaN, one of the two charges would in time give its carrier to those bands. It stays at the defect here, since this thin cell's gap is wider or its own atoms hold it.", "With the passivant: In r²SCAN charge +1 lies 0.97 eV lower, by its relaxation alone, once the defect has moved to a site nearby, which isn't counted here.", "With the passivant: In r²SCAN charge 0 lies 0.15 eV lower, by its relaxation alone, once the defect has moved to a site nearby, which isn't counted here.", "With the passivant: The defect may have further levels in its own layer's wider gap, since a charge whose orbital lies in the bands of GaN can't be kept on it here.", "With the passivant: In charge +2 it lies 0.4 Å into the amorphous SiO₂ from interface 1, the Ga face, (0001), of GaN under SiO₂.", "With the passivant: In charge +1 it lies 0.4 Å into the amorphous SiO₂ from interface 1, the Ga face, (0001), of GaN under SiO₂.", "With the passivant: In charge 0 it lies 0.6 Å into the amorphous SiO₂ from interface 1, the Ga face, (0001), of GaN under SiO₂."], "conventions": "Edges, levels and orbitals count from each functional's own valence edge of GaN, where that layer comes nearest to the bare defect. A built-in field makes that edge vary with depth, which moves any energy that changes the charge. A binding energy is what it takes to remove the passivant, and a reaction energy is negative where passivation gives energy off. A solid element has its r²SCAN structure, a dense k-mesh, and no spin unless it's Cr, Mn, Fe, Co or Ni. An energy at an edge or at mid-gap has the Fermi level there in GaN, and each defect in its lowest held charge. Atoms keep their numbers in the clean stack, added ones follow those, and z runs across the layers. Each near atom is at its periodic image nearest the defect, so a bond may cross the cell's edge. An IAO charge is an atom's charge in our DFT code's intrinsic atomic orbitals.", "band_edges_eV": {"HSE06": {"GaN": {"valence": 0.0, "conduction": 3.21}, "amorphous SiO₂": {"valence": -1.03, "conduction": 6.44}}, "HISS": {"GaN": {"valence": 0.0, "conduction": 4.06}, "amorphous SiO₂": {"valence": -1.33, "conduction": 7.21}}, "TASK": {"GaN": {"valence": 0.0, "conduction": 3.11}, "amorphous SiO₂": {"valence": -0.92, "conduction": 7.58}}, "r²SCAN": {"GaN": {"valence": 0.0, "conduction": 2.36}, "amorphous SiO₂": {"valence": -0.76, "conduction": 5.6}}, "G₀W₀ from HSE06, in the bulk crystal, on HSE06's scale, with no like correction to the defect's levels": {"known_error": "G₀W₀'s edges aren't shown to be better than the hybrids'. It has no vertex terms or vibrations, its gap of Si is 1.41 eV, or 26% over the 1.12 measured at room temperature, and a start from r²SCAN made seven crystals' gaps 6 to 15% narrower.", "GaN": {"valence": -0.8, "conduction": 3.11}}}, "binding_energy_eV": {"against a free SH radical": {"with both in charge +1": {"HSE06": 0.06, "HISS": 0.0, "r²SCAN": 0.47}, "with both in charge 0": {"HSE06": 2.77, "HISS": 2.96, "r²SCAN": 2.91}, "at the valence edge": {"r²SCAN": 0.74}, "at mid-gap": {"HSE06": 1.45, "HISS": 1.58, "r²SCAN": 1.86}, "at the conduction edge": {"HSE06": 2.77, "HISS": 2.96, "r²SCAN": 2.91}}}, "reaction_energy_at_mid-gap_eV": {"exchanging atoms with orthorhombic S₈ and H₂ molecules": {"HSE06": -0.1, "HISS": -0.34, "r²SCAN": -0.41}, "from H₂S, giving off 1/2 H₂": {"HSE06": 0.32, "HISS": 0.15, "r²SCAN": -0.13}}, "effect on the gap of GaN": {"bare, it has a deep level in the gap; with the passivant, it has a deep level in the gap": ["HSE06", "HISS", "r²SCAN"], "bare, it has a deep level in the gap; with the passivant, it is neutral across the gap": ["TASK"]}, "lowest_held_charges_as_the_Fermi_level_rises_through_that_gap": {"bare": {"HSE06": ["+1", "0"], "HISS": ["+1", "0"], "TASK": ["+1", "0"], "r²SCAN": ["+1", "0"]}, "passivated": {"HSE06": ["+2", "0"], "HISS": ["+2", "0"], "TASK": ["0"], "r²SCAN": ["+2", "0"]}}, "charge_transition_levels_eV": {"bare": {"+1/0": {"HSE06": 2.93, "HISS": 3.41, "TASK": 2.37, "r²SCAN": 2.23}, "0/−1": {"HSE06": 3.57, "HISS": 4.19, "TASK": 3.29, "r²SCAN": 2.9}}, "passivated": {"+2/+1, which are never the lowest together in HSE06": {"HSE06": 1.02, "HISS": 1.43, "TASK": 0.28, "r²SCAN": 0.27}, "+2/0": {"HSE06": 0.62, "HISS": 0.94, "TASK": -0.18, "r²SCAN": 0.03}, "+1/0, which are never the lowest together in HSE06": {"HSE06": 0.21, "HISS": 0.45, "TASK": -0.64, "r²SCAN": -0.2}}}, "agreement_of_the_functionals": {"spread_of_the_binding_energy_at_mid-gap": "0.41 eV, or 28% of HSE06's binding energy", "all_give_the_reaction_with_the_elements_one_sign": true}, "bare_at_mid-gap_in_HSE06": [{"charge": "+1", "net_spin_moment_mu_B": 0, "atoms": [{"atom": "Ga138", "bonds_angstrom": {"N124": 1.868, "N125": 1.871, "N122": 1.89}, "bond_angles_degrees": [114.3, 116.5, 123.2], "iao_charge": 0.96, "iao_charge_in_the_clean_stack": 0.66}], "largest_move_of_a_host_atom_angstrom": {"within 5 Å": 0.4, "beyond": 0.11}, "included_correction_for_periodic_images_eV": 0.11}], "passivated_in_HSE06": [{"charge": "+2", "net_spin_moment_mu_B": 0, "atoms": [{"atom": "S267", "bonds_angstrom": {"H268": 1.361, "N122": 1.785, "Ga138": 2.269}, "bond_angles_degrees": [60.9, 95.6, 101.7], "iao_charge": 0.4}, {"atom": "H268", "bonds_angstrom": {"S267": 1.361}, "iao_charge": 0.17}, {"atom": "Ga138", "bonds_angstrom": {"N124": 1.854, "N125": 1.859, "N122": 2.095, "S267": 2.269}, "bond_angles_degrees": [48.1, 111.9, 117.7, 118.0, 120.9, 121.0], "iao_charge": 0.8, "iao_charge_in_the_clean_stack": 0.66}, {"atom": "Ga107", "bonds_angstrom": {"N103": 1.868, "N91": 1.869, "N93": 1.877}, "bond_angles_degrees": [118.4, 118.5, 120.1], "iao_charge": 0.9, "iao_charge_in_the_clean_stack": 0.86}, {"atom": "N122", "bonds_angstrom": {"S267": 1.785, "Ga148": 1.972, "Ga136": 2.024, "Ga138": 2.095}, "bond_angles_degrees": [71.1, 97.2, 113.2, 113.6, 119.9, 124.6], "iao_charge": -0.77, "iao_charge_in_the_clean_stack": -0.83}], "new_bonds_angstrom": {"N122–S267": 1.78, "Ga138–S267": 2.27, "S267–H268": 1.36}, "broken_bonds_angstrom": {"Ga107–N122": 3.16}, "largest_move_of_a_host_atom_angstrom": {"within 5 Å": 0.61, "beyond": 0.16}, "included_correction_for_periodic_images_eV": 0.37}, {"charge": "+1", "net_spin_moment_mu_B": 1, "atoms": [{"atom": "S267", "bonds_angstrom": {"H268": 1.346, "Ga136": 2.415, "Ga138": 2.461}, "bond_angles_degrees": [86.5, 99.4, 101.1], "iao_charge": 0.15}, {"atom": "H268", "bonds_angstrom": {"S267": 1.346}, "iao_charge": 0.16}, {"atom": "Ga138", "bonds_angstrom": {"N125": 1.886, "N124": 1.892, "N122": 1.938, "S267": 2.461}, "bond_angles_degrees": [69.5, 103.4, 111.7, 115.2, 117.5, 133.7], "iao_charge": 0.83, "iao_charge_in_the_clean_stack": 0.66}, {"atom": "N122", "bonds_angstrom": {"Ga138": 1.938, "Ga148": 1.953, "Ga107": 2.026, "Ga136": 2.144}, "bond_angles_degrees": [100.2, 107.3, 109.0, 109.8, 112.9, 116.3], "iao_charge": -0.78, "iao_charge_in_the_clean_stack": -0.83}], "new_bonds_angstrom": {"Ga136–S267": 2.42, "Ga138–S267": 2.46, "S267–H268": 1.35}, "largest_move_of_a_host_atom_angstrom": {"within 5 Å": 0.31, "beyond": 0.13}, "hirshfeld_spins": {"S267": 0.43, "N122": 0.32}, "hyperfine_couplings_MHz": [{"atom": "S267", "isotope": "S-33", "isotropic": 15.4, "principal_values": [-43.1, -41.3, 130.7]}, {"atom": "Ga138", "isotope": "Ga-69", "isotropic": -111.7, "principal_values": [-119.4, -113.0, -102.7]}, {"atom": "N122", "isotope": "N-14", "isotropic": 47.6, "principal_values": [29.1, 29.2, 84.4]}, {"atom": "H268", "isotope": "H-1", "isotropic": -19.9, "principal_values": [-33.6, -18.5, -7.5]}], "localised_orbitals": [{"eV": 1.2, "spin": "down", "filling": 0.0, "share_on_the_near_atoms": 0.89, "largest_shares": {"S267": 0.38, "N122": 0.28}}, {"eV": 4.45, "spin": "up", "filling": 0.0, "share_on_the_near_atoms": 0.48, "largest_shares": {"Ga138": 0.14, "S267": 0.08, "Ga136": 0.07, "N125": 0.06}}, {"eV": 4.52, "spin": "down", "filling": 0.0, "share_on_the_near_atoms": 0.46, "largest_shares": {"Ga138": 0.13, "S267": 0.08, "Ga136": 0.07, "N125": 0.06}}], "included_correction_for_periodic_images_eV": 0.11}, {"charge": "0", "net_spin_moment_mu_B": 0, "atoms": [{"atom": "S267", "bonds_angstrom": {"H268": 1.341, "Ga136": 2.257, "Ga138": 2.529}, "bond_angles_degrees": [78.9, 107.6, 125.0], "iao_charge": -0.08}, {"atom": "H268", "bonds_angstrom": {"S267": 1.341}, "iao_charge": 0.15}, {"atom": "Ga138", "bonds_angstrom": {"N122": 1.907, "N124": 1.908, "N125": 1.931, "S267": 2.529}, "bond_angles_degrees": [75.0, 104.6, 107.8, 111.8, 115.2, 139.0], "iao_charge": 0.85, "iao_charge_in_the_clean_stack": 0.66}, {"atom": "Ga136", "bonds_angstrom": {"N129": 1.911, "N121": 1.963, "N122": 1.994, "S267": 2.257}, "bond_angles_degrees": [80.2, 99.2, 105.5, 112.9, 114.9, 140.0], "iao_charge": 0.78, "iao_charge_in_the_clean_stack": 0.96}, {"atom": "O153", "bonds_angstrom": {"Si185": 1.632, "Ga150": 1.84}, "bond_angles_degrees": [117.0], "iao_charge": -0.86, "iao_charge_in_the_clean_stack": -0.81}, {"atom": "Ga149", "bonds_angstrom": {"N123": 1.868, "N135": 1.889, "N133": 1.892}, "bond_angles_degrees": [113.2, 118.4, 118.5], "iao_charge": 0.98, "iao_charge_in_the_clean_stack": 0.98}, {"atom": "O152", "bonds_angstrom": {"Si201": 1.602, "Ga148": 1.813}, "bond_angles_degrees": [127.8], "iao_charge": -0.87, "iao_charge_in_the_clean_stack": -0.81}], "new_bonds_angstrom": {"Ga136–S267": 2.26, "Ga138–S267": 2.53, "S267–H268": 1.34}, "broken_bonds_angstrom": {"Ga136–O153": 2.84, "Ga149–O152": 3.15}, "largest_move_of_a_host_atom_angstrom": {"within 5 Å": 0.85, "beyond": 0.37}, "localised_orbitals": [{"eV": -0.08, "spin": "both", "filling": 1.0, "share_on_the_near_atoms": 0.62, "largest_shares": {"S267": 0.3, "N122": 0.09, "N121": 0.07, "O226": 0.06}}, {"eV": 4.88, "spin": "both", "filling": 0.0, "share_on_the_near_atoms": 0.61, "largest_shares": {"Ga138": 0.2, "Ga137": 0.12, "Ga144": 0.06, "N125": 0.06}}], "included_correction_for_periodic_images_eV": 0.0, "near_atoms_angstrom": {"S267": [-0.56, -0.1, 0.39], "H268": [0.01, -1.09, 1.09], "Ga138": [0.55, 1.2, -1.47], "Ga136": [-1.54, -1.02, -1.43], "N122": [-1.2, 0.82, -2.12], "Ga137": [1.61, -1.68, -1.36], "O266": [1.41, 0.29, 2.31], "O151": [2.77, -0.57, 0.18], "N124": [1.92, 0.04, -2.12], "N121": [-0.16, -2.34, -1.89], "Si198": [0.36, 1.33, 3.0], "O226": [-1.15, 0.75, 3.02], "Si191": [2.85, -0.25, 1.8], "Ga148": [-2.49, 2.09, -1.44], "O152": [-2.54, 2.66, 0.28], "N125": [1.08, 3.01, -1.87], "Ga140": [3.64, 0.41, -1.28], "O153": [-2.91, -2.79, 0.32], "N129": [-3.27, -1.5, -2.07], "Ga107": [-1.14, 0.79, -4.02], "O263": [1.74, -3.5, 1.94], "Ga141": [-0.26, 4.3, -1.21], "Ga109": [1.96, 0.01, -4.02], "Si185": [-3.84, -1.9, 1.31], "Si201": [-3.79, 2.62, 1.29], "N123": [-1.97, 3.85, -2.1], "N93": [0.64, 1.31, -4.59], "Ga110": [1.09, 3.06, -3.85], "Ga150": [-3.63, -3.25, -1.31], "N135": [-2.35, -4.61, -1.91], "Ga149": [-3.29, 5.07, -1.61], "N133": [-5.11, 4.58, -1.85]}}], "hydrogen's_vibrations_in_r²SCAN": {"charge": "0", "stretches_with_only_that_bond's_atoms_moving_per_cm": [{"bond": "S267–H268", "length_angstrom": 1.345, "with_H": {"harmonic": 2649, "anharmonic_fundamental": 2550}, "with_D": {"harmonic": 1902, "anharmonic_fundamental": 1851}}]}, "higher_forms_with_the_passivant": {"charge +2": {"r²SCAN": [{"eV_higher": 0.08, "net_spin_moment_mu_B": 0, "new_bonds_angstrom": {"N122–S267": 1.81, "Ga138–S267": 2.28, "S267–H268": 1.35}, "broken_bonds_angstrom": {"Ga107–N122": 3.15}}]}, "charge +1": {"r²SCAN": [{"eV_higher": 0.33, "net_spin_moment_mu_B": 1, "new_bonds_angstrom": {"Ga138–S267": 2.3, "S267–H268": 1.35}}]}, "charge 0": {"HSE06": [{"eV_higher": 0.12, "net_spin_moment_mu_B": 0, "new_bonds_angstrom": {"Ga136–S267": 2.28, "Ga137–S267": 2.67, "Ga138–S267": 2.52, "S267–H268": 1.37}, "broken_bonds_angstrom": {"Ga136–O153": 2.79, "Ga137–O151": 2.42, "Ga149–O152": 3.28}}], "r²SCAN": [{"eV_higher": 0.04, "net_spin_moment_mu_B": 0, "new_bonds_angstrom": {"Ga136–S267": 2.3, "Ga138–S267": 2.47, "S267–H268": 1.37}, "broken_bonds_angstrom": {"Ga136–O153": 2.85, "Ga149–O152": 3.44}}, {"eV_higher": 0.12, "net_spin_moment_mu_B": 0, "new_bonds_angstrom": {"Ga136–S267": 2.28, "Ga137–S267": 2.67, "Ga138–S267": 2.53, "S267–H268": 1.38}, "broken_bonds_angstrom": {"Ga136–O153": 2.77, "Ga149–O152": 3.31}}, {"eV_higher": 0.22, "net_spin_moment_mu_B": 0, "new_bonds_angstrom": {"Ga136–S267": 2.3, "Ga138–S267": 2.51, "S267–H268": 1.34}, "broken_bonds_angstrom": {"Ga136–O153": 2.81}}, {"eV_higher": 0.77, "net_spin_moment_mu_B": 0, "new_bonds_angstrom": {"Ga138–S267": 2.3, "Ga148–S267": 2.51, "S267–H268": 1.35}, "broken_bonds_angstrom": {"Ga136–O153": 2.87}}]}}, "charges_tried_and_not_held_with_the_passivant": {"HSE06": {"−1": "the charge or a change of bonds went elsewhere in the stack"}, "r²SCAN": {"−1": "the charge or a change of bonds went elsewhere in the stack"}}, "run_times": ["r²SCAN relaxation in our DFT code, 5 runs (265 to 266 atoms): 59 to 323 s each on 16 vCPUs (AMD EPYC, Intel Xeon).", "search of the defect's forms with the learned potential PET-MAD, 3 runs (265 to 267 atoms): 291 to 502 s each on 16 vCPUs (AMD EPYC).", "r²SCAN single point with a search for lower states in our DFT code, 4 runs (265 to 266 atoms): 198 to 337 s each on 16 vCPUs (AMD EPYC).", "r²SCAN rough single points on the proposed forms in our DFT code, 4 runs (265 to 267 atoms): 120 to 351 s each on 16 vCPUs (AMD EPYC, Intel Xeon, Intel Xeon 6975P-C).", "HSE06 relaxation in our DFT code (266 atoms): 371 s on 16 vCPUs (AMD EPYC).", "HSE06 single point with a search for lower states in our DFT code, 3 runs (265 to 266 atoms): 40 to 47 s each on one H200.", "HSE06 relaxation in our DFT code, 3 runs (265 atoms): 16 to 23 s each on one H200.", "HSE06 single point with a search for lower states in our DFT code, 4 runs (265 to 267 atoms): 40 to 53 s each on one H100.", "HISS single point with a search for lower states in our DFT code, 4 runs (265 to 267 atoms): 56 to 64 s each on one H100.", "HISS single point with a search for lower states in our DFT code, 3 runs (265 to 266 atoms): 71 to 97 s each on one H200.", "TASK single point with a search for lower states in our DFT code, 4 runs (265 to 266 atoms): 142 to 316 s each on 16 vCPUs (AMD EPYC).", "r²SCAN relaxation in our DFT code, 28 runs (266 to 267 atoms): 11 to 52 s each on one H100.", "relaxations with a learned potential, and not DFT, 6 runs (267 atoms): 9 to 17 s each on one shared H100.", "r²SCAN single point with a search for lower states in our DFT code, 3 runs (267 atoms): 13 to 21 s each on one H100.", "HSE06 relaxation in our DFT code, 6 runs (267 atoms): 18 to 104 s each on one H100.", "TASK single point with a search for lower states in our DFT code, 3 runs (267 atoms): 13 to 18 s each on one H100.", "r²SCAN displacements of hydrogen in our DFT code (267 atoms): 491 s on 16 vCPUs (AMD EPYC 9755)."]}